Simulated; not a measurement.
{"series": "A molecule breaks one of a surface atom's bonds (the etchant: HF; the proton's relay: NH₃; the surface: β-Si₃N₄(0001) with 6.0 OH and 6.0 NH per nm²; the site: 1; the bond: to *N (a back bond); the atom's bonds to the solid: 3)", "what_changes": "the atom's end groups", "about": "These values are gathered from the members' own records, and the series may have further members that aren't given here. A pair of members is compared in the methods that have both. The methods disagree on it if two put it in opposite orders, each by more than any stated margin, and it's otherwise too close to tell if one is within that margin. Signs are counted likewise. A percentage is null where the mean size is within the margin. Agreement between methods doesn't show that they're right.", "quantities": [{"quantity": "the barrier from the lowest earlier minimum on the surface to the saddle, in eV", "methods_and_checks": ["Plane-wave PAW DFT on slabs in VASP 6.6.1, with no zero-point terms. A learned potential proposed the structures, r²SCAN+rVV10 converged them, and any other method is a single point on those. Where 17 saddles from the same search were set against experiments, mostly for small molecules on silicon and metals, r²SCAN+rVV10's energy from the gas was off by 0.38 eV on average (70% of their mean size), and too low in 16. Against seven measured activation energies of eliminations from silanes, halodisilanes and germanes in the gas, r²SCAN+rVV10 with zero-point terms was off by 0.18 eV on average (8%), and missed our mark on the changes between like reactions (0.28 eV off, or about 100% of their mean size). On those molecules ωB97M-V (7%) and CCSD(T) (5%) met our marks. The highest step of one atom's removal didn't predict the measured activation energies of eight whole etches of Si and SiO₂, and missed our mark. Three of those, all by halogens or their atoms, had a stage for which no path to a stable product was found, and the other five were off by 0.8 eV on average (about 80%). These checks, and any counts of repeated searches, are from calculations in our DFT code, another code. The quickest 26 of 28 steps that were searched afresh in both codes had the same sort of outcome, though in one a search found only a part of the path. Their r²SCAN+rVV10 barriers and other energies differed by a mean 0.018 eV (under 2%), and by at most 0.05 eV but for two reaction energies (0.13 and 0.28 eV), whose searches probably found different products. The other 2 weren't compared. RPBE has no dispersion term, so can put a state that dispersion binds, as it does a large adsorbed molecule, far too high. The methods' agreement is therefore also counted without it. A value “on a cluster” is a hybrid's on the slab, corrected to the named method on a cluster that is cut from it, and so isn't independent of that hybrid's."], "members": [{"member": "(OH)", "note": "Its own record lists a doubt. Its path starts with one bond already parted, for which no saddle was located. In its adsorbed complex a proton is shared or has passed to a base.", "r²SCAN+rVV10": 1.47, "CCSD(T) on a cluster": 1.57, "HSE06-D3(BJ)": 1.57, "rev-vdW-DF2": 1.43, "RPBE": 1.68, "ωB97M-V on a cluster": 1.5}, {"member": "F", "note": "Its own record lists a doubt. In its adsorbed complex a proton is shared or has passed to a base.", "r²SCAN+rVV10": 1.15, "CCSD(T) on a cluster": 1.16, "HSE06-D3(BJ)": 1.22, "rev-vdW-DF2": 1.12, "RPBE": 1.32, "ωB97M-V on a cluster": 1.13}], "agreement": {"margin": 0.03, "all methods but CCSD(T) on a cluster and RPBE and ωB97M-V on a cluster": {"on_each_member's_sign": {"agree": 2, "disagree": 0}, "on_each_pair's_order": {"agree": 1, "disagree": 0}}, "all methods": {"on_each_member's_sign": {"agree": 2, "disagree": 0}, "on_each_pair's_order": {"agree": 1, "disagree": 0}}, "HSE06-D3(BJ) against r²SCAN+rVV10": {"on_each_member's_sign": {"agree": 2, "disagree": 0}, "on_each_pair's_order": {"agree": 1, "disagree": 0}, "mean_difference": 0.085, "mean_absolute_difference_as_percent_of_the_mean_size": 6.5, "mean_absolute_difference_in_changes_between_members_as_percent_of_their_mean_size": 9.4}, "rev-vdW-DF2 against r²SCAN+rVV10": {"on_each_member's_sign": {"agree": 2, "disagree": 0}, "on_each_pair's_order": {"agree": 1, "disagree": 0}, "mean_difference": -0.035, "mean_absolute_difference_as_percent_of_the_mean_size": 2.7, "mean_absolute_difference_in_changes_between_members_as_percent_of_their_mean_size": 3.1}, "CCSD(T) on a cluster against r²SCAN+rVV10": {"on_each_member's_sign": {"agree": 2, "disagree": 0}, "on_each_pair's_order": {"agree": 1, "disagree": 0}, "mean_difference": 0.055, "mean_absolute_difference_as_percent_of_the_mean_size": 4.2, "mean_absolute_difference_in_changes_between_members_as_percent_of_their_mean_size": 28.1}, "RPBE against r²SCAN+rVV10": {"on_each_member's_sign": {"agree": 2, "disagree": 0}, "on_each_pair's_order": {"agree": 1, "disagree": 0}, "mean_difference": 0.19, "mean_absolute_difference_as_percent_of_the_mean_size": 14.5, "mean_absolute_difference_in_changes_between_members_as_percent_of_their_mean_size": 12.5}, "ωB97M-V on a cluster against r²SCAN+rVV10": {"on_each_member's_sign": {"agree": 2, "disagree": 0}, "on_each_pair's_order": {"agree": 1, "disagree": 0}, "mean_difference": 0.005, "mean_absolute_difference_as_percent_of_the_mean_size": 1.9, "mean_absolute_difference_in_changes_between_members_as_percent_of_their_mean_size": 15.6}}}, {"quantity": "the largest rise on the whole way from the reactants to the products, any desorption included, in eV", "methods_and_checks": ["Plane-wave PAW DFT on slabs in VASP 6.6.1, with no zero-point terms. A learned potential proposed the structures, r²SCAN+rVV10 converged them, and any other method is a single point on those. Where 17 saddles from the same search were set against experiments, mostly for small molecules on silicon and metals, r²SCAN+rVV10's energy from the gas was off by 0.38 eV on average (70% of their mean size), and too low in 16. Against seven measured activation energies of eliminations from silanes, halodisilanes and germanes in the gas, r²SCAN+rVV10 with zero-point terms was off by 0.18 eV on average (8%), and missed our mark on the changes between like reactions (0.28 eV off, or about 100% of their mean size). On those molecules ωB97M-V (7%) and CCSD(T) (5%) met our marks. The highest step of one atom's removal didn't predict the measured activation energies of eight whole etches of Si and SiO₂, and missed our mark. Three of those, all by halogens or their atoms, had a stage for which no path to a stable product was found, and the other five were off by 0.8 eV on average (about 80%). These checks, and any counts of repeated searches, are from calculations in our DFT code, another code. The quickest 26 of 28 steps that were searched afresh in both codes had the same sort of outcome, though in one a search found only a part of the path. Their r²SCAN+rVV10 barriers and other energies differed by a mean 0.018 eV (under 2%), and by at most 0.05 eV but for two reaction energies (0.13 and 0.28 eV), whose searches probably found different products. The other 2 weren't compared. RPBE has no dispersion term, so can put a state that dispersion binds, as it does a large adsorbed molecule, far too high. The methods' agreement is therefore also counted without it. A value “on a cluster” is a hybrid's on the slab, corrected to the named method on a cluster that is cut from it, and so isn't independent of that hybrid's."], "members": [{"member": "(OH)", "note": "Its own record lists a doubt. Its path starts with one bond already parted, for which no saddle was located. In its adsorbed complex a proton is shared or has passed to a base.", "r²SCAN+rVV10": 1.47, "CCSD(T) on a cluster": 1.57, "HSE06-D3(BJ)": 1.57, "rev-vdW-DF2": 1.57, "RPBE": 1.68, "ωB97M-V on a cluster": 1.5}, {"member": "F", "note": "Its own record lists a doubt. In its adsorbed complex a proton is shared or has passed to a base. It includes the relay's own desorption. In r²SCAN+rVV10 its surface after the step lies 0.16 eV above the lowest product found, so a better way to the gas may need up to that much less.", "r²SCAN+rVV10": 1.39, "CCSD(T) on a cluster": 1.22, "HSE06-D3(BJ)": 1.43, "rev-vdW-DF2": 1.53, "RPBE": 1.48, "ωB97M-V on a cluster": 1.26}], "agreement": {"margin": 0.03, "all methods but CCSD(T) on a cluster and RPBE and ωB97M-V on a cluster": {"on_each_member's_sign": {"agree": 2, "disagree": 0}, "on_each_pair's_order": {"agree": 1, "disagree": 0}}, "all methods": {"on_each_member's_sign": {"agree": 2, "disagree": 0}, "on_each_pair's_order": {"agree": 1, "disagree": 0}}, "HSE06-D3(BJ) against r²SCAN+rVV10": {"on_each_member's_sign": {"agree": 2, "disagree": 0}, "on_each_pair's_order": {"agree": 1, "disagree": 0}, "mean_difference": 0.07, "mean_absolute_difference_as_percent_of_the_mean_size": 4.9, "mean_absolute_difference_in_changes_between_members_as_percent_of_their_mean_size": 75.0}, "rev-vdW-DF2 against r²SCAN+rVV10": {"on_each_member's_sign": {"agree": 2, "disagree": 0}, "on_each_pair's_order": {"agree": 1, "disagree": 0}, "mean_difference": 0.12, "mean_absolute_difference_as_percent_of_the_mean_size": 8.4, "mean_absolute_difference_in_changes_between_members_as_percent_of_their_mean_size": 50.0}, "CCSD(T) on a cluster against r²SCAN+rVV10": {"on_each_member's_sign": {"agree": 2, "disagree": 0}, "on_each_pair's_order": {"agree": 1, "disagree": 0}, "mean_difference": -0.035, "mean_absolute_difference_as_percent_of_the_mean_size": 9.4, "mean_absolute_difference_in_changes_between_members_as_percent_of_their_mean_size": 337.5}, "RPBE against r²SCAN+rVV10": {"on_each_member's_sign": {"agree": 2, "disagree": 0}, "on_each_pair's_order": {"agree": 1, "disagree": 0}, "mean_difference": 0.15, "mean_absolute_difference_as_percent_of_the_mean_size": 10.5, "mean_absolute_difference_in_changes_between_members_as_percent_of_their_mean_size": 150.0}, "ωB97M-V on a cluster against r²SCAN+rVV10": {"on_each_member's_sign": {"agree": 2, "disagree": 0}, "on_each_pair's_order": {"agree": 1, "disagree": 0}, "mean_difference": -0.05, "mean_absolute_difference_as_percent_of_the_mean_size": 5.6, "mean_absolute_difference_in_changes_between_members_as_percent_of_their_mean_size": 200.0}}}, {"quantity": "the saddle's energy from the gas, in eV", "methods_and_checks": ["Plane-wave PAW DFT on slabs in VASP 6.6.1, with no zero-point terms. A learned potential proposed the structures, r²SCAN+rVV10 converged them, and any other method is a single point on those. Where 17 saddles from the same search were set against experiments, mostly for small molecules on silicon and metals, r²SCAN+rVV10's energy from the gas was off by 0.38 eV on average (70% of their mean size), and too low in 16. Against seven measured activation energies of eliminations from silanes, halodisilanes and germanes in the gas, r²SCAN+rVV10 with zero-point terms was off by 0.18 eV on average (8%), and missed our mark on the changes between like reactions (0.28 eV off, or about 100% of their mean size). On those molecules ωB97M-V (7%) and CCSD(T) (5%) met our marks. The highest step of one atom's removal didn't predict the measured activation energies of eight whole etches of Si and SiO₂, and missed our mark. Three of those, all by halogens or their atoms, had a stage for which no path to a stable product was found, and the other five were off by 0.8 eV on average (about 80%). These checks, and any counts of repeated searches, are from calculations in our DFT code, another code. The quickest 26 of 28 steps that were searched afresh in both codes had the same sort of outcome, though in one a search found only a part of the path. Their r²SCAN+rVV10 barriers and other energies differed by a mean 0.018 eV (under 2%), and by at most 0.05 eV but for two reaction energies (0.13 and 0.28 eV), whose searches probably found different products. The other 2 weren't compared. RPBE has no dispersion term, so can put a state that dispersion binds, as it does a large adsorbed molecule, far too high. The methods' agreement is therefore also counted without it. A value “on a cluster” is a hybrid's on the slab, corrected to the named method on a cluster that is cut from it, and so isn't independent of that hybrid's."], "members": [{"member": "(OH)", "note": "Its own record lists a doubt. Its path starts with one bond already parted, for which no saddle was located. In its adsorbed complex a proton is shared or has passed to a base.", "r²SCAN+rVV10": -0.11, "CCSD(T) on a cluster": 0.35, "HSE06-D3(BJ)": 0.14, "rev-vdW-DF2": -0.07, "RPBE": 0.87, "ωB97M-V on a cluster": 0.16}, {"member": "F", "note": "Its own record lists a doubt. In its adsorbed complex a proton is shared or has passed to a base.", "r²SCAN+rVV10": -0.37, "CCSD(T) on a cluster": 0.0, "HSE06-D3(BJ)": -0.14, "rev-vdW-DF2": -0.31, "RPBE": 0.56, "ωB97M-V on a cluster": -0.13}], "agreement": {"margin": 0.03, "all methods but CCSD(T) on a cluster and RPBE and ωB97M-V on a cluster": {"on_each_member's_sign": {"agree": 1, "disagree": 1}, "on_each_pair's_order": {"agree": 1, "disagree": 0}}, "all methods": {"on_each_member's_sign": {"agree": 0, "disagree": 2}, "on_each_pair's_order": {"agree": 1, "disagree": 0}}, "HSE06-D3(BJ) against r²SCAN+rVV10": {"on_each_member's_sign": {"agree": 1, "disagree": 1}, "on_each_pair's_order": {"agree": 1, "disagree": 0}, "mean_difference": 0.24, "mean_absolute_difference_as_percent_of_the_mean_size": 100.0, "mean_absolute_difference_in_changes_between_members_as_percent_of_their_mean_size": 7.7}, "rev-vdW-DF2 against r²SCAN+rVV10": {"on_each_member's_sign": {"agree": 2, "disagree": 0}, "on_each_pair's_order": {"agree": 1, "disagree": 0}, "mean_difference": 0.05, "mean_absolute_difference_as_percent_of_the_mean_size": 20.8, "mean_absolute_difference_in_changes_between_members_as_percent_of_their_mean_size": 7.7}, "CCSD(T) on a cluster against r²SCAN+rVV10": {"on_each_member's_sign": {"agree": 0, "disagree": 1, "too_close_to_tell": 1}, "on_each_pair's_order": {"agree": 1, "disagree": 0}, "mean_difference": 0.415, "mean_absolute_difference_as_percent_of_the_mean_size": 172.9, "mean_absolute_difference_in_changes_between_members_as_percent_of_their_mean_size": 34.6}, "RPBE against r²SCAN+rVV10": {"on_each_member's_sign": {"agree": 0, "disagree": 2}, "on_each_pair's_order": {"agree": 1, "disagree": 0}, "mean_difference": 0.955, "mean_absolute_difference_as_percent_of_the_mean_size": 397.9, "mean_absolute_difference_in_changes_between_members_as_percent_of_their_mean_size": 19.2}, "ωB97M-V on a cluster against r²SCAN+rVV10": {"on_each_member's_sign": {"agree": 1, "disagree": 1}, "on_each_pair's_order": {"agree": 1, "disagree": 0}, "mean_difference": 0.255, "mean_absolute_difference_as_percent_of_the_mean_size": 106.2, "mean_absolute_difference_in_changes_between_members_as_percent_of_their_mean_size": 11.5}}}, {"quantity": "the adsorption energy, in eV", "methods_and_checks": ["Plane-wave PAW DFT on slabs in VASP 6.6.1, with no zero-point terms. A learned potential proposed the structures, r²SCAN+rVV10 converged them, and any other method is a single point on those. Where 17 saddles from the same search were set against experiments, mostly for small molecules on silicon and metals, r²SCAN+rVV10's energy from the gas was off by 0.38 eV on average (70% of their mean size), and too low in 16. Against seven measured activation energies of eliminations from silanes, halodisilanes and germanes in the gas, r²SCAN+rVV10 with zero-point terms was off by 0.18 eV on average (8%), and missed our mark on the changes between like reactions (0.28 eV off, or about 100% of their mean size). On those molecules ωB97M-V (7%) and CCSD(T) (5%) met our marks. The highest step of one atom's removal didn't predict the measured activation energies of eight whole etches of Si and SiO₂, and missed our mark. Three of those, all by halogens or their atoms, had a stage for which no path to a stable product was found, and the other five were off by 0.8 eV on average (about 80%). These checks, and any counts of repeated searches, are from calculations in our DFT code, another code. The quickest 26 of 28 steps that were searched afresh in both codes had the same sort of outcome, though in one a search found only a part of the path. Their r²SCAN+rVV10 barriers and other energies differed by a mean 0.018 eV (under 2%), and by at most 0.05 eV but for two reaction energies (0.13 and 0.28 eV), whose searches probably found different products. The other 2 weren't compared. RPBE has no dispersion term, so can put a state that dispersion binds, as it does a large adsorbed molecule, far too high. The methods' agreement is therefore also counted without it. A value “on a cluster” is a hybrid's on the slab, corrected to the named method on a cluster that is cut from it, and so isn't independent of that hybrid's."], "members": [{"member": "(OH)", "note": "Its own record lists a doubt. Its path starts with one bond already parted, for which no saddle was located. In its adsorbed complex a proton is shared or has passed to a base.", "r²SCAN+rVV10": -1.58, "CCSD(T) on a cluster": -1.22, "HSE06-D3(BJ)": -1.43, "rev-vdW-DF2": -1.5, "RPBE": -0.81, "ωB97M-V on a cluster": -1.34}, {"member": "F", "note": "Its own record lists a doubt. In its adsorbed complex a proton is shared or has passed to a base.", "r²SCAN+rVV10": -1.52, "CCSD(T) on a cluster": -1.15, "HSE06-D3(BJ)": -1.36, "rev-vdW-DF2": -1.43, "RPBE": -0.76, "ωB97M-V on a cluster": -1.26}], "agreement": {"margin": 0.03, "all methods but CCSD(T) on a cluster and RPBE and ωB97M-V on a cluster": {"on_each_member's_sign": {"agree": 2, "disagree": 0}, "on_each_pair's_order": {"agree": 1, "disagree": 0}}, "all methods": {"on_each_member's_sign": {"agree": 2, "disagree": 0}, "on_each_pair's_order": {"agree": 1, "disagree": 0}}, "HSE06-D3(BJ) against r²SCAN+rVV10": {"on_each_member's_sign": {"agree": 2, "disagree": 0}, "on_each_pair's_order": {"agree": 1, "disagree": 0}, "mean_difference": 0.155, "mean_absolute_difference_as_percent_of_the_mean_size": 10.0, "mean_absolute_difference_in_changes_between_members_as_percent_of_their_mean_size": 16.7}, "rev-vdW-DF2 against r²SCAN+rVV10": {"on_each_member's_sign": {"agree": 2, "disagree": 0}, "on_each_pair's_order": {"agree": 1, "disagree": 0}, "mean_difference": 0.085, "mean_absolute_difference_as_percent_of_the_mean_size": 5.5, "mean_absolute_difference_in_changes_between_members_as_percent_of_their_mean_size": 16.7}, "CCSD(T) on a cluster against r²SCAN+rVV10": {"on_each_member's_sign": {"agree": 2, "disagree": 0}, "on_each_pair's_order": {"agree": 1, "disagree": 0}, "mean_difference": 0.365, "mean_absolute_difference_as_percent_of_the_mean_size": 23.5, "mean_absolute_difference_in_changes_between_members_as_percent_of_their_mean_size": 16.7}, "RPBE against r²SCAN+rVV10": {"on_each_member's_sign": {"agree": 2, "disagree": 0}, "on_each_pair's_order": {"agree": 1, "disagree": 0}, "mean_difference": 0.765, "mean_absolute_difference_as_percent_of_the_mean_size": 49.4, "mean_absolute_difference_in_changes_between_members_as_percent_of_their_mean_size": 16.7}, "ωB97M-V on a cluster against r²SCAN+rVV10": {"on_each_member's_sign": {"agree": 2, "disagree": 0}, "on_each_pair's_order": {"agree": 1, "disagree": 0}, "mean_difference": 0.25, "mean_absolute_difference_as_percent_of_the_mean_size": 16.1, "mean_absolute_difference_in_changes_between_members_as_percent_of_their_mean_size": 33.3}}}, {"quantity": "the reaction energy, in eV", "methods_and_checks": ["Plane-wave PAW DFT on slabs in VASP 6.6.1, with no zero-point terms. A learned potential proposed the structures, r²SCAN+rVV10 converged them, and any other method is a single point on those. Where 17 saddles from the same search were set against experiments, mostly for small molecules on silicon and metals, r²SCAN+rVV10's energy from the gas was off by 0.38 eV on average (70% of their mean size), and too low in 16. Against seven measured activation energies of eliminations from silanes, halodisilanes and germanes in the gas, r²SCAN+rVV10 with zero-point terms was off by 0.18 eV on average (8%), and missed our mark on the changes between like reactions (0.28 eV off, or about 100% of their mean size). On those molecules ωB97M-V (7%) and CCSD(T) (5%) met our marks. The highest step of one atom's removal didn't predict the measured activation energies of eight whole etches of Si and SiO₂, and missed our mark. Three of those, all by halogens or their atoms, had a stage for which no path to a stable product was found, and the other five were off by 0.8 eV on average (about 80%). These checks, and any counts of repeated searches, are from calculations in our DFT code, another code. The quickest 26 of 28 steps that were searched afresh in both codes had the same sort of outcome, though in one a search found only a part of the path. Their r²SCAN+rVV10 barriers and other energies differed by a mean 0.018 eV (under 2%), and by at most 0.05 eV but for two reaction energies (0.13 and 0.28 eV), whose searches probably found different products. The other 2 weren't compared. RPBE has no dispersion term, so can put a state that dispersion binds, as it does a large adsorbed molecule, far too high. The methods' agreement is therefore also counted without it. A value “on a cluster” is a hybrid's on the slab, corrected to the named method on a cluster that is cut from it, and so isn't independent of that hybrid's."], "members": [{"member": "(OH)", "note": "Its own record lists a doubt. In its adsorbed complex a proton is shared or has passed to a base. It's to the lowest product found, which is at another bond or site than the path. The path's own is -0.15 eV in r²SCAN+rVV10.", "r²SCAN+rVV10": -0.35, "HSE06-D3(BJ)": -0.16, "rev-vdW-DF2": -0.2, "RPBE": 0.01}, {"member": "F", "note": "Its own record lists a doubt. In its adsorbed complex a proton is shared or has passed to a base. It's to the lowest product found, which is at another bond or site than the path. The path's own is -0.13 eV in r²SCAN+rVV10.", "r²SCAN+rVV10": -0.28, "HSE06-D3(BJ)": -0.1, "rev-vdW-DF2": -0.14, "RPBE": 0.12}], "agreement": {"margin": 0.03, "all methods but RPBE": {"on_each_member's_sign": {"agree": 2, "disagree": 0}, "on_each_pair's_order": {"agree": 1, "disagree": 0}}, "all methods": {"on_each_member's_sign": {"agree": 0, "disagree": 1, "too_close_to_tell": 1}, "on_each_pair's_order": {"agree": 1, "disagree": 0}}, "HSE06-D3(BJ) against r²SCAN+rVV10": {"on_each_member's_sign": {"agree": 2, "disagree": 0}, "on_each_pair's_order": {"agree": 1, "disagree": 0}, "mean_difference": 0.185, "mean_absolute_difference_as_percent_of_the_mean_size": 58.7, "mean_absolute_difference_in_changes_between_members_as_percent_of_their_mean_size": 14.3}, "rev-vdW-DF2 against r²SCAN+rVV10": {"on_each_member's_sign": {"agree": 2, "disagree": 0}, "on_each_pair's_order": {"agree": 1, "disagree": 0}, "mean_difference": 0.145, "mean_absolute_difference_as_percent_of_the_mean_size": 46.0, "mean_absolute_difference_in_changes_between_members_as_percent_of_their_mean_size": 14.3}, "RPBE against r²SCAN+rVV10": {"on_each_member's_sign": {"agree": 0, "disagree": 1, "too_close_to_tell": 1}, "on_each_pair's_order": {"agree": 1, "disagree": 0}, "mean_difference": 0.38, "mean_absolute_difference_as_percent_of_the_mean_size": 120.6, "mean_absolute_difference_in_changes_between_members_as_percent_of_their_mean_size": 57.1}}}]}